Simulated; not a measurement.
{"formula": "V3Si", "space_group": "Pm-3n", "property": "optical response and colour of a metal", "method": {"name": "r²SCAN", "program": "dft", "known_error": "In our tests on 21 metals, its reflectance near 633 nm missed the measured one by 4 percentage points in the median, but by 19 to 28 in copper, TiN and AuAl₂, and in an earlier test by 38 in VN."}, "notes": ["The spectrum is that of independent particles, without local fields or spin–orbit coupling. The free electrons' damping isn't calculated, but taken as 0.1 eV. The transitions between bands are smeared by 0.1 eV, and their lifetimes, which would smooth peaks and dips, are left out.", "A reflectance is a flat surface's at normal incidence, and the colour is that of its mirror reflection in daylight. They and ε are means over polarisations. The film is free-standing and has that mean ε, and the sunlight is AM1.5G. The sphere is far smaller than the wavelength, and a value for a range is a mean over photon energy.", "These are the figures of the magnetic order that is given, and can change much with that order. The plasma energy and colour can be far off if the moments are false.", "The lowest plasmon is taken as the first energy at which ε₁ rises through zero with an ε₂ under 2, or under 5 if that zero is sharp. The strongest peak of energy loss can lie far higher. Over 8 eV ε₁ often grazes zero, so the plasmon can be many eV wide, and another zero could have counted. Its energy hasn't been tested against measurement."], "caution": "The crystal's structure or ground state is in some doubt; see the notes after the results.", "structure": {"cell": {"a": 4.677}, "sites": [["V", "6c", 0.25, 0, 0.5], ["Si", "2a", 0, 0, 0]], "relaxed_in": "r²SCAN", "starting_structure": "a measured one from the Crystallography Open Database"}, "values": {"unscreened_plasma_energy_of_free_electrons_eV": 3.46, "lowest_plasmon_eV": 20.01, "interband_onset_eV": null, "reflectance_percent": {"450 nm": 59, "550 nm": 59, "633 nm": 60, "650 nm": 60}, "permittivity_at_633_nm": {"ε1": 1.0, "ε2": 32}, "interband_ε2": {"0.5 eV": 83, "0.75 eV": 42, "1 eV": 44, "1.25 eV": 45, "1.5 eV": 34, "2 eV": 31, "3 eV": 22, "5 eV": 8.1}, "colour_CIELAB": {"L*": 81, "a*": 1, "b*": 0, "C*": 1}, "sunlight_absorbed_by_an_opaque_piece_percent": 38, "daylight_through_a_10_nm_film_percent": 15, "absorption_of_a_small_sphere_in_water_um2_per_um3": {"400 to 700 nm": 10, "700 to 1350 nm": 3.6}, "mean_interband_ε2_from_800_to_2500_nm": 46}, "measured": ["The measured plasma energy is 2.9 eV, by far-infrared transmission, on a film (Perkowitz et al., Physical Review B, 1985).", "Measured: plasma energy 3.4 eV (Drude fit to optical constants)."], "ground_state": {"method": "r²SCAN", "program": "dft", "energy_above_hull_meV_per_atom": 0, "magnetic_order": "ferromagnetic", "kind_of_order_is_decided_in_this_method": false}, "notes_on_the_results": {"notes": ["The DFT code found the electrons' ground state again for the spectrum, with its own PAW datasets, at the structure that an earlier build had relaxed. Its warning of lost_moment is only that some moments ended smaller than they began. We checked that they keep the ground state's order, and roughly its sizes. The spectrum's ε₁ includes, at each photon energy, the part from the empty bands above those that are summed, and from the atoms' cores where their datasets allow that.", "The mean ε₁ first rises through zero at 0.81 eV, but with an ε₂ of 42 that is too damped to count as a plasmon. The lowest zero that is sharp, or has little loss, is the plasmon at 20.01 eV.", "Up to 8 eV, the mean ε₂ of the transitions between bands has a local peak of 7.9 at 7.3 eV. It is already over 1 at 0.3 eV, the lowest energy that is looked at, so no onset is given. A clear window, in which it stays under 1 just above the plasmon, is looked for only where the plasmon lies under 5 eV.", "The absorption of a small sphere of it in water has no strong, clear peak between 0.5 and 5 eV, but rises to 64 μm² per μm³ by 5 eV. The sphere's plasmon needs ε₁ near −3.5 and a small ε₂.", "The remaining notes are on the crystal's structure and ground state.", "The magnetic order is undecided, since the lowest states are too close to rank with confidence. DFT often gives a metal weak moments that the real one lacks, so this one's may not be real."]}, "run_times": {"this_property": ["r²SCAN single point with independent-particle optics (8 atoms, 864 k-points, 63 empty bands, k·p interpolation between the k-points, spin-polarised): 16 s on 16 vCPUs (Intel Xeon)."]}}